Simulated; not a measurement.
{"formula": "AcMg2VN4", "space_group": "Pmn2_1", "property": "band gap", "method": {"name": "HSE06, without phonons or spin–orbit coupling, but for the values that name the coupling", "program": "dft", "known_error": "In our tests on 150 semiconductors to which it gave 1 to 4 eV, HSE06 missed the measured gap by 0.3 eV on average, and was up to about 1 eV too narrow in ionic ones."}, "notes": ["The change that spin–orbit coupling makes to the gap is from HSE06 made self-consistent with it.", "In our tests on 16 gaps under 4 eV, HSE06 with the coupling was 0.2 eV narrower than measured on average, and it can be 1 eV narrower in an ionic crystal.", "Coordinates of k are in the reciprocal axes of the conventional cell."], "values": {"band_gap_eV": 3.39, "gap_type": "indirect", "valence_top_at": "zone-boundary point k = (0, 0.5, 0)", "conduction_bottom_at": "Γ", "least_direct_gap_eV": 3.58, "least_direct_gap_at": "zone-boundary point k = (0, 0.5, 0)", "band_gap_with_spin_orbit_eV": 3.34, "least_direct_gap_with_spin_orbit_eV": 3.52}, "structure": {"cell": {"a": 7.256, "b": 5.765, "c": 5.523}, "sites": [["Mg", "4b", 0.2443, 0.1587, 0], ["Ac", "2a", 0, 0.3457, 0.4886], ["V", "2a", 0, 0.7002, 0.0052], ["N", "2a", 0, 0.3795, 0.9738], ["N", "2a", 0, 0.7519, 0.3292], ["N", "4b", 0.2005, 0.8279, 0.8682]], "relaxed_in": "r²SCAN", "starting_structure": "a calculated one from the Alexandria database"}, "ground_state": {"method": "r²SCAN", "program": "dft", "energy_above_hull_meV_per_atom": 0, "band_gap_eV": 2.72, "band_gap_with_spin_orbit_eV": 2.67, "magnetic_order": "none"}, "run_times": {"this_property": ["HSE06 single point with band energies (16 atoms, 54 k-points, bands at 9 k-points): 53 s on 32 vCPUs (Intel Xeon).", "HSE06 single point with band energies (16 atoms, 3×3×3 k-mesh, bands at 2 k-points): 18 s on 16 vCPUs (AMD EPYC).", "HSE06+SOC single point with band energies (16 atoms, 3×3×3 k-mesh, bands at 2 k-points): 10 min on 32 vCPUs (Intel Xeon).", "Together these used 6.0 vCPU-hours."]}}